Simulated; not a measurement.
{"material": "amorphous Ge₂₅Si₂₂Se₅₃", "nominal_atomic_percent": {"Ge": 25.0, "Se": 53.0, "Si": 22.0}, "how_its_cells_were_made": "A learned potential (a NEP) cooled 6 melts of about 100 atoms (starting temperature 1200 K) at 0.7 K/ps, under 0.3 GPa, and another, PET-MAD, annealed them. VASP, in r²SCAN+rVV10 without spin, then relaxed each glass's atoms and volume at 0 K. The melts were cooled under a load, which was chosen to bring six trial glasses near their measured densities. So fast a quench leaves more disorder than a real glass has, and the composition may really crystallise or unmix.", "cells": 6, "density": {"method": "The volume that VASP's r²SCAN+rVV10 gave after the learned potential's quench.", "known_error": "It was about 4% under the measured density in 32 chalcogenide glasses and films.", "g_per_cm3": 4.01}, "thermal_conductivity": {"method": "Calculated by the harmonic theory of Allen and Feldman, in r²SCAN+rVV10 without spin, by our plane-wave PAW DFT code. That relaxed each cell's atoms again at its volume, to 0.003 eV/Å, and found its force constants by perturbation theory, at 300 eV and Γ. They were interpolated to 4×4×4 wavevectors, with the long-ranged forces of the Born charges. Those forces are left out in cell 3, where the filled and empty levels at that k-point, which may be a defect's, lie within 0.5 eV, and the levels there are smeared by 0.05 eV. A mode's diffusivity sums its couplings to the others by the heat flux, and we gave that sum's delta function a Gaussian's standard deviation of 0.47 to 0.49 meV, which is four spacings of the lower half of the modes. The modes have Bose–Einstein statistics, and the structure is frozen at every temperature. Anharmonicity, the long free paths of sound waves, any electrons' heat and a film's interfaces are left out.", "known_error": "It usually reads low, and it failed its check on changes. For about 35 chalcogenide glasses and films at room temperature, it gave a median of about 0.75 of the measured value, and 0.6 to 1.15 for eight in ten. Most bulk selenides read about 0.7, as did Ge₂Sb₂Te₅, the best-measured film, while one laboratory's films and two Te-rich glasses mostly read high. It followed the changes among bulk Ge–Ga–Se glasses, but among like tellurides it did worse than assuming none. Other temperatures are unchecked, and many such glasses soften or crystallise below 600 K.", "numerical_tests": "In tests on about ten chalcogenide cells, another k-point moved the value at 300 K by up to 4%, and the recommended 500 eV by about 1% at most. Leaving out the Born charges' forces lowered it by 2 to 6%. VASP's force constants, with our own sum, gave 7% more in one cell. Twice the atoms moved GeSe₂'s by −1 ± 3%.", "at_300_k_w_per_m_k": 0.185, "its_standard_error_over_the_cells": 0.004, "by_cell_at_300_k_w_per_m_k": {"1": 0.188, "2": 0.178, "3": 0.187, "4": 0.201, "5": 0.187, "6": 0.171}, "thermal_diffusivity_at_300_k_mm2_per_s": 0.134, "by_temperature_w_per_m_k": {"100 K": 0.16, "150 K": 0.173, "200 K": 0.18, "250 K": 0.183, "300 K": 0.185, "400 K": 0.188, "500 K": 0.189, "600 K": 0.189}}, "minimum_thermal_conductivity": {"method": "Cahill and Pohl's formula, for comparison, with the speeds of sound from Voigt's averages of VASP's r²SCAN+rVV10 elastic constants. For those a learned potential proposed how the ions follow a strain.", "known_error": "It reads high. For about 35 chalcogenides, the value at 300 K was a median 1.3 times the measured one, and 1.1 to 2.1 for eight in ten. Such cells' Young's moduli average about 14% under the measured ones, so the speeds are probably a little low.", "longitudinal_and_transverse_speeds_km_per_s": [2.87, 1.61], "at_300_k_w_per_m_k": 0.36, "at_high_temperature_w_per_m_k": 0.37}, "thermodynamics": {"method": "Our harmonic sums over the same r²SCAN+rVV10 modes of our DFT code, at constant volume.", "known_error": "They weren't checked against measurements. They leave out anharmonicity, expansion, the glass transition and the configurational entropy.", "heat_capacity_j_per_g_k": {"100 K": 0.229, "150 K": 0.282, "200 K": 0.313, "250 K": 0.332, "300 K": 0.344, "400 K": 0.357, "500 K": 0.364, "600 K": 0.368}, "vibrational_entropy_at_300_k_j_per_k_and_mole_of_atoms": 35.8, "zero_point_energy_mev_per_atom": 34.9}, "vibrations": {"method": "Our sums over the same harmonic r²SCAN+rVV10 modes and Allen–Feldman diffusivities of our DFT code, with the cells pooled. A participation ratio is 1 where all atoms share a mode's energy equally.", "known_error": "They weren't checked against measurements. In four cells of various glasses, VASP's wavenumbers agreed within about 5 cm⁻¹ (root mean square). So small a cell describes the lowest band poorly, and overstates a localised mode's participation ratio.", "columns": ["per cent of the modes", "their mean diffusivity in mm²/s", "per cent of the conductivity at 300 K", "their mean participation ratio at Γ", "per cent of the infrared intensity at Γ, by the Born charges of cells 1, 2, 4, 5 and 6"], "by_wavenumber_per_cm": {"0 to 50": [10.7, 0.382, 33.1, 0.38, 1.1], "50 to 100": [22.5, 0.208, 37.7, 0.41, 4.7], "100 to 150": [18.0, 0.115, 16.4, 0.38, 5.9], "150 to 200": [11.1, 0.067, 5.7, 0.22, 10.6], "200 to 250": [12.1, 0.034, 3.0, 0.16, 9.3], "250 to 300": [4.8, 0.013, 0.4, 0.08, 5.1], "300 to 350": [2.4, 0.007, 0.1, 0.04, 6.1], "350 to 400": [5.9, 0.039, 1.5, 0.08, 28.4], "400 to 450": [8.1, 0.036, 1.7, 0.09, 19.4], "450 to 500": [3.7, 0.018, 0.4, 0.05, 8.9], "500 to 550": [0.7, 0.001, 0.0, 0.02, 0.5]}}, "dielectric_response": {"method": "Perturbation theory in r²SCAN+rVV10 by our DFT code, on one shifted k-point, with the ions' part from the harmonic modes at Γ. One soft mode can dominate that part in a cell, so these are medians over cells 1, 2, 4, 5 and 6.", "known_error": "These weren't checked against measurements, and defect levels in a quenched cell's gap can inflate them. In 99 chalcogenide cells the electronic constant was a median 6% above that of a method in VASP, and the static one 9%. In cells 4 and 6, the program warned that the k-points may be too few for this response.", "electronic_dielectric_constant": 8.02, "static_dielectric_constant": 13.2, "mean_born_charges_e": {"Ge": 1.44, "Se": -1.53, "Si": 2.12}}, "run_times": ["r²SCAN+rVV10 relaxation, perturbation theory with a field and Allen–Feldman sums in our DFT code, 5 runs (100 atoms): 773 to 2,557 s each on 16 vCPUs (AMD EPYC, Intel Xeon).", "r²SCAN+rVV10 relaxation, perturbation theory and Allen–Feldman sums in our DFT code (100 atoms): 755 s on 16 vCPUs (AMD EPYC)."]}